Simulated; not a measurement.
{"formula": "BaYAuTe3", "space_group": "P2_1/m", "property": "electric field gradients and quadrupole couplings", "method": {"name": "r²SCAN+rVV10", "program": "dft", "known_error": "These runs use's own PAW data, which differ from the ground state's."}, "notes": ["The gradients are for atoms at rest. Vzz is the tensor's principal value of largest size. A coupling is the size of eQVzz/h, for the isotope's tabulated quadrupole moment Q (Stone, IAEA, INDC(NDS)-0833, 2021). A site's number counts its element's sites in the structure's order.", "Spin–orbit coupling is left out, which can move the gradients at and beside Au and Te. In our tests it moved some heavy elements' by next to nothing, and Bi's in Bi₂Se₃ by over half.", "The remaining notes are on the crystal's structure and ground state.", "Without spin–orbit coupling, a narrow gap in r²SCAN+rVV10 of a compound of Sb, Te, Hg or Tl can be too wide as well as too narrow."], "caution": "Some of these results are doubtful; see the notes after them.", "structure": {"cell": {"a": 9.078, "b": 4.457, "c": 10.056, "beta": 105.08}, "sites": [["Ba", "2e", 0.1985, 0.25, 0.256], ["Y", "2e", 0.6796, 0.25, 0.1608], ["Au", "2e", 0.0822, 0.25, 0.5861], ["Te", "2e", 0.0979, 0.25, 0.8697], ["Te", "2e", 0.5565, 0.25, 0.8421], ["Te", "2e", 0.7472, 0.25, 0.4711]], "relaxed_in": "r²SCAN+rVV10", "starting_structure": "a calculated one from the Open Quantum Materials Database"}, "values": {"sites": {"Ba": {"Vzz_1e21_V_per_m2": 3.18, "asymmetry": 0.66, "isotope": "137Ba", "quadrupole_coupling_size_MHz": 18.2, "highest_NQR_line_MHz": 9.71}, "Y": {"Vzz_1e21_V_per_m2": -2.15, "asymmetry": 0.51}, "Au": {"Vzz_1e21_V_per_m2": 3.43, "asymmetry": 0.74, "Vzz_axis": "at 64° to its shortest bond (to Te)", "isotope": "197Au", "quadrupole_coupling_size_MHz": 45.4, "highest_NQR_line_MHz": 24.7}, "Te1": {"Vzz_1e21_V_per_m2": 22.7, "asymmetry": 0.18}, "Te2": {"Vzz_1e21_V_per_m2": -3.11, "asymmetry": 0.38}, "Te3": {"Vzz_1e21_V_per_m2": -29.6, "asymmetry": 0.85}}}, "ground_state": {"method": "r²SCAN+rVV10", "program": "dft", "energy_above_hull_meV_per_atom": 18, "magnetic_order": "none"}, "notes_on_the_results": {"notes": ["By Löwdin's projections in the DFT code, Au's d orbitals hold 9.78 electrons, and dxy + dx²−y² − (dxz + dyz)/2 − dz² is 0.00, with z along the axis of Vzz. These counts move charge from anions to cations, so they compare only between sites with like neighbours, and to about 0.03 electron. A positive imbalance makes Vzz more positive, but uneven p orbitals, which aren't counted, often outweigh it.", "The gradient at Au is less sure than the known error says. Those of linear gold(I) were 11 to 38% too small, and those of square-planar gold(III) up to 1.9 mm/s off, most of all where the measured one is near zero.", "Where the asymmetry is near 1, Vzz's sign and axis say little.", "The remaining notes are on the crystal's structure and ground state.", "The crystal's relaxation moved far from the starting structure.", "The crystal lies 18 meV per atom above another structure of this formula, one from Alexandria in space group Cmcm."]}, "run_times": {"this_property": ["r²SCAN+rVV10 single point with electric field gradients (12 atoms, 100 k-points): 51 s on 4 vCPUs (Intel Xeon).", "r²SCAN+rVV10 single point (12 atoms, 100 k-points): 15 s on 16 vCPUs (AMD EPYC).", "Together these used 7.4 vCPU-minutes."]}}